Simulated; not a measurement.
{"formula": "Sc3Mg2Ag4", "space_group": "P-3m1", "property": "electric field gradients and quadrupole couplings", "method": {"name": "r²SCAN", "program": "dft", "known_error": "In our tests on 74 crystals, 83 quadrupole couplings of various elements lay typically 10% from the measured ones, and within 25% four times in five, though small ones can be far off."}, "notes": ["The gradients are for atoms at rest. Vzz is the tensor's principal value of largest size. A coupling is the size of eQVzz/h, for the isotope's tabulated quadrupole moment Q (Stone, IAEA, INDC(NDS)-0833, 2021). A site's number counts its element's sites in the structure's order."], "caution": "Some of these results are doubtful; see the notes after them.", "structure": {"cell": {"a": 4.781, "c": 8.912}, "sites": [["Sc", "1a", 0, 0, 0], ["Sc", "2d", "1/3", "2/3", 0.4121], ["Mg", "2d", "1/3", "2/3", 0.7786], ["Ag", "2c", 0, 0, 0.3378], ["Ag", "2d", "1/3", "2/3", 0.0929]], "relaxed_in": "r²SCAN", "starting_structure": "a calculated one from the Alexandria database"}, "values": {"sites": {"Sc1": {"Vzz_1e21_V_per_m2": 0.74, "asymmetry": 0.0, "Vzz_axis": "along c (towards a neighbouring Ag)", "isotope": "45Sc", "quadrupole_coupling_size_MHz": 3.94, "highest_NQR_line_MHz": 0.844}, "Sc2": {"Vzz_1e21_V_per_m2": -0.44, "asymmetry": 0.0, "Vzz_axis": "along c (towards a neighbouring Ag)", "isotope": "45Sc", "quadrupole_coupling_size_MHz": 2.34, "highest_NQR_line_MHz": 0.502}, "Mg": {"Vzz_1e21_V_per_m2": -0.42, "asymmetry": 0.0, "isotope": "25Mg", "quadrupole_coupling_size_MHz": 2.03, "highest_NQR_line_MHz": 0.61}, "Ag1": {"Vzz_1e21_V_per_m2": -1.71, "asymmetry": 0.0}, "Ag2": {"Vzz_1e21_V_per_m2": 1.27, "asymmetry": 0.0}}}, "ground_state": {"method": "r²SCAN", "program": "dft", "energy_above_hull_meV_per_atom": 41, "magnetic_order": "none"}, "notes_on_the_results": {"notes": ["At Mg, Ag1 and Ag2, a coarser mesh of k-points may change the gradient by up to a quarter, or by 0.04 × 10²¹ V/m² where it is small."]}, "run_times": {"this_property": ["r²SCAN single point with electric field gradients, 2 runs (9 atoms): 10 s (1,183 k-points) and 19 s (2,601 k-points) on 16 vCPUs (AMD EPYC)."]}}